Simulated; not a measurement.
{"formula": "Y2IrCu", "space_group": "P2_1/m", "property": "Bader charges", "method": {"name": "r²SCAN, with Bader's analysis of the density", "program": "our DFT code", "known_error": "In our tests on over 100 crystals, our DFT code's and VASP's mean charges of an element differed by 0.01 e in the median, and by about 0.3 e at most, in perchlorates, where our DFT code's match a calculation with all the electrons."}, "notes": ["A Bader charge is not an oxidation state: in a salt it's usually smaller, and in an alloy it also counts how the atoms share the space.", "Our own script averages the atoms' charges, and gives any maximum of the density on a bond between two like atoms of a non-metal or metalloid to those atoms.", "Electrons between the atoms, as in an electride, count as an atom's unless the density has a maximum there.", "The values leave out spin–orbit coupling."], "caution": "The crystal's structure or ground state is in some doubt; see the notes after the results.", "structure": {"cell": {"a": 5.594, "b": 4.244, "c": 7.728, "beta": 110.58}, "sites": [["Y", "2e", 0.2159, 0.25, 0.4372], ["Y", "2e", 0.2256, 0.25, 0.9239], ["Ir", "2e", 0.6461, 0.25, 0.2841], ["Cu", "2e", 0.6518, 0.25, 0.7887]], "relaxed_in": "r²SCAN", "starting_structure": "a calculated one from the Alexandria database"}, "values": {"mean_charges_e": {"Y": 1.62, "Ir": -2.24, "Cu": -0.99}, "mean_basin_volumes_Å3": {"Y": 16.2, "Ir": 31.4, "Cu": 22.0}}, "ground_state": {"method": "r²SCAN", "program": "our DFT code", "energy_above_hull_meV_per_atom": 0, "magnetic_order": "none"}, "notes_on_the_results": {"notes": ["The remaining notes are on the crystal's structure and ground state.", "Learned potentials relaxed some other structures of this formula and put them higher, and DFT didn't calculate them, so one may still be lower."]}, "run_times": {"this_property": ["Our DFT code, r²SCAN single point with Bader charges (8 atoms, 560 k-points): 15 s on 16 vCPUs (AMD EPYC)."]}}